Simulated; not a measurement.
{"formula": "Nb4Pt5Sn5", "space_group": "I-4", "property": "refractive index and optical absorption", "method": {"name": "r²SCAN by independent particles, moved to HSE06's gap, without excitons, local fields, phonons or spin–orbit coupling", "program": "dft", "known_error": "In our tests on 54 crystals with direct gaps over 1.2 eV, it missed the refractive index measured below the gap by 3% on average, while Abbe numbers were about a quarter too high, and absorption near the edge was often only half the measured."}, "notes": ["If p, d or f levels of Pt form a band edge, spin–orbit coupling mixes them, which can brighten a weak or forbidden transition, though not one that parity forbids.", "The onsets share the error of HSE06's gap. In our tests on nine compounds of Pd, Pt or Ir without moments, none an oxide, fluoride or chloride, HSE06 missed the measured gap by 0.3 eV on average, either way.", "Coordinates of k are in the reciprocal axes of the conventional cell.", "The remaining notes are on the crystal's structure and ground state.", "In an intermetallic compound, boride, carbide or silicide of a transition metal, the gap in r²SCAN can be too wide as well as too narrow."], "values": {"refractive_index_at_long_wavelengths": 4.3, "electronic_permittivity": 18.5, "refractive_index_at_589_nm": 6.11, "refractive_index_at_589_nm_by_polarisation": {"across c": 6.15, "along c": 6.07}, "birefringence_at_long_wavelengths": 0.005, "birefringence_at_589_nm": 0.075, "abbe_number": null, "onset_of_direct_absorption_at_1_per_μm_eV": 1.67, "onset_above_band_gap_eV": 0.36, "onset_of_direct_absorption_at_10_per_μm_eV": 1.81, "direct_absorption_at_589_nm_per_μm": 50, "efficiency_of_an_ideal_solar_cell_0.5_μm_thick_by_direct_absorption_percent": 21.5}, "structure": {"cell": {"a": 9.83, "c": 6.246}, "sites": [["Nb", "8g", 0.0985, 0.199, 0.2532], ["Pt", "2a", 0, 0, 0], ["Pt", "8g", 0.108, 0.7147, 0.4749], ["Sn", "2c", 0, 0.5, 0.25], ["Sn", "8g", 0.0873, 0.2204, 0.7589]], "relaxed_in": "r²SCAN", "starting_structure": "a calculated one from the Open Quantum Materials Database"}, "ground_state": {"method": "r²SCAN", "program": "dft", "energy_above_hull_meV_per_atom": 0, "magnetic_order": "none"}, "notes_on_the_results": {"notes": ["Every transition is moved up by 0.38 eV, which makes the least direct gap 1.67 eV, as in HSE06. The band gap in HSE06 is 1.32 eV, and without phonons nothing is absorbed between the two.", "The transition across r²SCAN's least direct gap, at a point near k = (0.5, 0.4, 0), is weak: its Kane energy 2|p|²/m is 0.95 eV, as a mean over polarisations (0.21 across c and 2.4 along c). That is summed over the 2 transitions within about 0.03 eV of the lowest. The first transition at that point whose mean Kane energy is 1 eV or more lies 0.31 eV higher.", "Up to 9 eV, the mean ε₂, smoothed by 0.1 eV, has peaks of 30 at 2.5 eV and 14 at 5.6 eV.", "Light of 589 nm lies above the direct gap, so the index there is the real part of a complex one, which we haven't tested and which can change fast with the wavelength. The mean index doesn't rise from 656 nm to 486, where it is 6.24 and 4.79, so it has no Abbe number.", "Sunlight (AM1.5G) offers 35.5 mA/cm² above the band gap of 1.32 eV, of which a film 500 nm thick on a mirror, with no reflection at its front, absorbs 23.1 by direct transitions. With only the radiative loss of a perfect absorber with that gap, a film's efficiency would be 21.5%. With so indirect a gap a real film also absorbs with a phonon's help, as silicon does, and could be far more efficient."]}, "run_times": {"this_property": ["HSE06 single point with band energies (14 atoms, 45 k-points, bands at 7 k-points): 48 s on 16 vCPUs (AMD EPYC).", "r²SCAN single point with independent-particle optics (14 atoms, 108 k-points, 54-point k-mesh for the optics, 209 bands, k·p interpolation between the k-points): 1.9 min on 4 vCPUs (AMD EPYC).", "r²SCAN single point with independent-particle optics (14 atoms, 108 k-points, 1 k-point for the optics, 66 empty bands): 50 s on 4 vCPUs (AMD EPYC).", "Together these used 24 vCPU-minutes."]}}